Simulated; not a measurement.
{"formula": "Re3Pd", "space_group": "P6_3/mmc", "property": "plasma frequency and Fermi velocity", "method": {"name": "r²SCAN", "program": "The DFT code and BoltzTraP2 26.3.1", "known_error": "In our tests on 28 metals, its plasma frequencies missed the measured ones by 13% in the median and were mostly too high, most of all in the magnets Fe and FeSn, at 1.7 and 2.6 times the measured."}, "notes": ["BoltzTraP2 interpolated the bands from 6240 irreducible k-points. The sums over the Fermi surface are at 300 K, without spin–orbit coupling. The plasma frequency is Drude's, unscreened. All electrons are taken to have one mean free path λ, which isn't calculated. Correlations that make electrons heavier are left out."], "values": {"plasma_frequency_eV": 4.81, "rms_fermi_velocity_1e5_m_per_s": 6.25, "resistivity_times_mean_free_path_1e-16_ohm_m2": 14.4, "lowest_plasma_frequency_eV": 4.19, "highest_plasma_frequency_eV": 5.87, "resistivity_times_mean_free_path_along_best_axis_1e-16_ohm_m2": 10.4, "resistivity_times_mean_free_path_along_worst_axis_1e-16_ohm_m2": 18.0}, "structure": {"cell": {"a": 5.525, "c": 4.407}, "sites": [["Re", "6h", 0.8402, 0.6804, 0.25], ["Pd", "2c", "1/3", "2/3", 0.25]], "relaxed_in": "r²SCAN", "starting_structure": "a calculated one from the Materials Project"}, "ground_state": {"method": "r²SCAN", "program": "dft", "energy_above_hull_meV_per_atom": 0, "magnetic_order": "none"}, "notes_on_the_results": {"notes": ["The plasma frequency is 4.19 eV in the ab plane and 5.87 along c, with a root mean square of 4.81. On their own k-mesh, these sums have 0.33 states per eV and atom at the Fermi level.", "The resistivity times λ is 18.0 × 10⁻¹⁶ Ω m² in the ab plane and 10.4 along c, with a harmonic mean of 14.4."]}, "run_times": {"this_property": ["r²SCAN single point with band energies, 2 runs (8 atoms, 441 k-points): 15 s (bands at 72 k-points) and 21 s (bands at 152 k-points) on 4 vCPUs (Intel Xeon).", "r²SCAN single point with band energies, 14 runs (8 atoms, 441 k-points): from 10 s (bands at 1,134 k-points) to 30 s (bands at 1,248 k-points) on 16 vCPUs, summing to 3.9 min.", "BoltzTraP2, band interpolation and Boltzmann transport, 5 runs (8 atoms): from 15 s (9 bands, 152 irreducible k-points) to 63 s (9 bands, 2,268 irreducible k-points) on 4 vCPUs (AMD EPYC), summing to 2.2 min.", "BoltzTraP2, band interpolation and Boltzmann transport (8 atoms, 10 bands, 6,240 irreducible k-points): 7.3 min on 32 vCPUs (AMD EPYC).", "Together these used 5.1 vCPU-hours."]}}